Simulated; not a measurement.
{"formula": "CuMnV4O12", "space_group": "C2", "property": "magnetic ground state among collinear orders", "method": {"name": "r²SCAN+U (U = 1.7 eV on Mn and 1 eV on V)", "program": "dft", "known_error": "On oxides and halides with a U in our tests, it told rightly whether a magnet has a net moment or is an antiferromagnet in 158 of 184, missed measured ordered moments by 0.3 μB on average, and gave an order to 10 of 11 that really have none. Its competing phases and elements may have used one too. Put on one zero, their energies agreed within 0.13 meV per atom in nine of ten, but about one magnetic run in fifty ended in another state."}, "notes": ["The moments are spins alone, and a site's is that within a sphere whose radius is about 0.4 of its atom's shortest bond.", "A label such as V1 counts that element's sites, in the structure's order.", "r²SCAN binds monovalent Cu in oxides too weakly against divalent Cu and the metal, by about 0.1 eV for each Cu atom in our test against measurement. So it makes Cu₂O unstable against CuO and Cu, though the real one is stable."], "caution": "Some of these results are doubtful; see the notes after them.", "values": {"magnetic_order": "ferrimagnetic", "kind_of_order_is_decided_in_this_method": true, "net_moment_μB_per_formula_unit": 4.0, "magnetisation_T": 0.19, "site_moments_μB": {"Cu": -0.69, "Mn": 4.0, "V1": 0.12, "O1": -0.06, "O6": -0.05}, "list_of_orders": [{"order": "the ground state's order (spins opposed in all of the Cu–Mn pairs at 3.29 Å and all at 5.67 Å)", "energy_meV_per_magnetic_atom": -6.7}, {"order": "spins opposed in half of the Cu–Mn pairs at 3.29 Å and half at 5.67 Å", "energy_meV_per_magnetic_atom": -3.4}, {"order": "spins opposed in all of the Cu–Mn pairs at 3.29 Å and none at 5.67 Å", "energy_meV_per_magnetic_atom": -3.1}, {"order": "spins opposed in half of the Cu–Mn pairs at 3.29 Å and all at 5.67 Å", "energy_meV_per_magnetic_atom": -2.7}, {"order": "parallel spins", "energy_meV_per_magnetic_atom": 0}]}, "structure": {"cell": {"a": 9.857, "b": 8.876, "c": 5.859, "beta": 109.14}, "sites": [["Cu", "2a", 0, 0.0024, 0], ["Mn", "2b", 0, 0.1705, 0.5], ["V", "4c", 0.1993, 0.4996, 0.4862], ["V", "4c", 0.2018, 0.6797, 0.9875], ["O", "4c", 0.1159, 0.1645, 0.9075], ["O", "4c", 0.1223, 0.0047, 0.4105], ["O", "4c", 0.1385, 0.581, 0.1923], ["O", "4c", 0.1376, 0.5987, 0.698], ["O", "4c", 0.1474, 0.3224, 0.4704], ["O", "4c", 0.1449, 0.8562, 0.9776]], "relaxed_in": "r²SCAN+U (U = 1.7 eV on Mn and 1 eV on V)", "starting_structure": "a calculated one from the Alexandria database"}, "ground_state": {"method": "r²SCAN+U", "program": "dft", "energy_above_hull_meV_per_atom": 14}, "notes_on_the_results": {"notes": ["By their coarse meshes of k-points, the list's energies can be several meV off.", "Spins are opposed in all of the Cu–Mn pairs at 3.29 Å.", "This is the lowest state found from ten collinear starts. The list's distances and energies, per Cu or Mn atom, are from rougher runs with fewer k-points, on the structure relaxed from parallel spins. With the two compared states relaxed and with the full k-points, this state lies 7.2 meV per Cu or Mn atom below parallel spins. The list leaves out further states, from −2.3 up.", "The electrons with a U may settle in several states, and this is the lowest that a search found in this cell.", "The crystal has moments on Cu, which has no U, and in our tests on such compounds so narrow a gap in r²SCAN+U was typically a seventh of HSE06's."]}}